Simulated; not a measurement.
{"formula": "BaCaAl", "space_group": "I4mm", "property": "a calculation that gave no result", "of": {"calculation": "a core-hole calculation", "settings": {"element": "Ba", "functional": "hse06"}}, "method": {"name": "a core-hole calculation in HSE06, for the crystal as relaxed in r²SCAN", "program": "dft"}, "caution": "The crystal's structure or ground state is in some doubt; see the notes after the results.", "structure": {"cell": {"a": 3.94, "c": 14.602}, "sites": [["Ba", "2a", 0, 0, 0], ["Ca", "2a", 0, 0, 0.2636], ["Al", "2a", 0, 0, 0.6531]], "relaxed_in": "r²SCAN", "starting_structure": "a calculated one from the Alexandria database"}, "ground_state": {"method": "r²SCAN", "program": "dft", "energy_above_hull_meV_per_atom": 75, "magnetic_order": "antiferromagnetic"}, "notes_on_the_results": {"notes": ["The DFT code gave no binding energy, since with the hole the supercell's moments or occupations changed by more than it allows for a hole.", "The remaining notes are on the crystal's structure and ground state.", "Only some starts reach its moments, and DFT often gives such a metal moments that the real one lacks, so this one's may not be real."]}, "run_times": {"this_calculation": ["HSE06 single point (6 atoms, 162 k-points, spin-polarised): 42 s on 16 vCPUs (AMD EPYC).", "HSE06 ΔSCF core-level binding energy from a ground state and a core-hole run, with its final state rejected (36 atoms, 3×3×3 k-mesh, spin-polarised): 2.3 h on 32 vCPUs (Intel Xeon).", "Together these used 75 vCPU-hours."]}}